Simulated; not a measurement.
{"formula": "Mg3Rh3Sb", "space_group": "R-3m", "property": "Mössbauer parameters", "of": {"nucleus": "121Sb"}, "method": {"name": "r²SCAN", "program": "dft", "known_error": "In our tests its isomer shifts missed 16 measured ones by 0.5 mm/s on average, and its quadrupole couplings missed 83 measured ones of various elements, three of them Sb's, by 10% in the median."}, "notes": ["The parameters are for atoms at rest. Velocities are for the γ ray of 37.13 keV. The coupling is eQVzz, for the ground level's tabulated quadrupole moment Q of −543 mb (Stone, IAEA, INDC(NDS)-0833, 2021).", "The isomer shift is against InSb, from the density at the nucleus by a straight line that is fitted to the measured shifts of 16 sites. In our tests that line put InSb itself at +0.47 mm/s, and not at zero. How well it ranks similar crystals hasn't been tested.", "Spin–orbit coupling is left out, which can move the gradients at and beside Sb. In our tests it moved some heavy elements' by next to nothing, and Bi's in Bi₂Se₃ by over half."], "values": {"sites": {"Sb": {"isomer_shift_mm_per_s": 2.85, "quadrupole_coupling_mm_per_s": -1.98, "Vzz_1e21_V_per_m2": 4.52, "asymmetry": 0, "Vzz_axis": "along c"}}}, "structure": {"cell": {"a": 8.739, "c": 5.412}, "sites": [["Mg", "9d", 0.5, 0, 0.5], ["Rh", "9e", 0.5, 0, 0], ["Sb", "3b", 0, 0, 0.5]], "relaxed_in": "r²SCAN", "starting_structure": "a calculated one from the Alexandria database"}, "ground_state": {"method": "r²SCAN", "program": "dft", "energy_above_hull_meV_per_atom": 41, "magnetic_order": "none"}, "notes_on_the_results": {"notes": ["By Löwdin's projections, Sb's valence shell holds 1.56 s and 3.74 p electrons, of which the p orbital along the axis of Vzz holds 1.31 electrons, and the two across it 1.22 each on average. These counts move charge from anions to cations, so they compare only between sites with like neighbours, and to about 0.03 electron. In our tests an imbalance of under 0.2 electron followed the gradient poorly. In a few test crystals an s electron was worth about −19 mm/s of shift, and a p electron +1."]}, "run_times": {"this_property": ["r²SCAN single point with electric field gradients (7 atoms, 15×15×15 k-mesh): 12 s on 16 vCPUs (AMD EPYC).", "r²SCAN single point with electric field gradients (7 atoms, 12×12×12 k-mesh): 19 s on 4 vCPUs (AMD EPYC).", "r²SCAN single point (7 atoms, 9×9×9 k-mesh): 15 s on 4 vCPUs (AMD EPYC).", "Together these used 5.5 vCPU-minutes."]}}